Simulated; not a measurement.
{"formula": "Mg2Ni5ZnB2", "space_group": "P4/mbm", "property": "plasma frequency and Fermi velocity", "method": {"name": "r²SCAN", "program": "The DFT code and BoltzTraP2 26.3.1", "known_error": "In our tests on 28 metals, its plasma frequencies missed the measured ones by 13% in the median and were mostly too high, most of all in the magnets Fe and FeSn, at 1.7 and 2.6 times the measured."}, "notes": ["BoltzTraP2 interpolated the bands from 644 irreducible k-points. The sums over the Fermi surface are at 300 K, without spin–orbit coupling. The plasma frequency is Drude's, unscreened. All electrons are taken to have one mean free path λ, which isn't calculated. Correlations that make electrons heavier are left out."], "structure": {"cell": {"a": 8.625, "c": 2.913}, "sites": [["Mg", "4g", 0.1763, 0.6763, 0], ["Ni", "2c", 0, 0.5, 0.5], ["Ni", "8j", 0.0701, 0.2226, 0.5], ["Zn", "2a", 0, 0, 0], ["B", "4g", 0.3782, 0.8782, 0]], "relaxed_in": "r²SCAN", "starting_structure": "a calculated one from the Alexandria database"}, "values": {"plasma_frequency_eV": 3.94, "rms_fermi_velocity_1e5_m_per_s": 3.93, "resistivity_times_mean_free_path_1e-16_ohm_m2": 14.4, "lowest_plasma_frequency_eV": 3.28, "highest_plasma_frequency_eV": 5.02, "resistivity_times_mean_free_path_along_best_axis_1e-16_ohm_m2": 9.66, "resistivity_times_mean_free_path_along_worst_axis_1e-16_ohm_m2": 19.2}, "ground_state": {"method": "r²SCAN", "program": "dft", "energy_above_hull_meV_per_atom": 0, "magnetic_order": "none"}, "notes_on_the_results": {"notes": ["The plasma frequency is 3.28 eV in the ab plane and 5.02 along c, with a root mean square of 3.94. On their own k-mesh, these sums have 0.42 states per eV and atom at the Fermi level.", "The resistivity times λ is 19.2 × 10⁻¹⁶ Ω m² in the ab plane and 9.66 along c, with a harmonic mean of 14.4."]}, "run_times": {"this_property": ["r²SCAN single point with band energies, 7 runs (20 atoms, 224 k-points): from 12 s (bands at 50 k-points) to 2.2 min (bands at 320 k-points) on 16 vCPUs, summing to 4.4 min.", "BoltzTraP2, band interpolation and Boltzmann transport, 4 runs (20 atoms, 10 bands): from 4 s (50 irreducible k-points) to 7 s (644 irreducible k-points) on 4 vCPUs (AMD EPYC), summing to 23 s.", "Together these used 72 vCPU-minutes."]}}